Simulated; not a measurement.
{"material": "amorphous Hf₀.₇Nb₀.₃O₁.₅₆N₀.₃₉ on GaN", "family": "amorphous insulators on GaN and silicon carbide", "design": {"channel": "GaN", "host": "Hf", "guest": "Nb", "share": 0.3, "nitrogen": 0.2}, "what": "one periodic stack of amorphous Hf₀.₇Nb₀.₃O₁.₅₆N₀.₃₉ and GaN(0001), with two interfaces", "formula": "Ga120Hf25Nb11H18N135O64", "method": "Quenched from the melt with the learned potential PET-MAD, and partly relaxed in r²SCAN with the channel's inner planes held. The barriers use this stack's line-up, HSE06 edges for the channel, and dielectric-dependent PBE0 edges for the vibrating glass. The channel is two mirrored halves, whose backs are capped with hydrogen and face each other across a gap.", "check_against_measurements": {"summary": "Barriers for holes were compared with 18 photoemission values from three groups, mostly of simple oxides on GaN. A change of insulator within one group's values was 0.63 eV off, against 1.03 eV for predicting no change, but among the metal oxides alone it was hardly better than predicting no change. Barriers for electrons failed the same check (1.6 eV off, no better than no change), and oxynitrides, the interface's own dipole and the other properties are unchecked.", "properties": {"barrier for holes": {"bar": "missed, with an error in a change of 0.63 eV, where 0.5 was allowed and predicting no change gives 1.03", "least_change_taken_as_resolved": "0.65 eV"}}, "failed": {"barrier for electrons": "an error in a change of 1.63 eV, against a bar of 0.50 and 1.60 for predicting no change"}}, "known_limit": "Against 12 measured cases on GaN and SiC, ten of this method's conduction edges were within about 0.8 eV, as often high as low. MgO's was about 3 eV too low, and that of an oxide of Al and Ti 1.5 eV too high. So a change in the barrier for electrons between insulators was no better than predicting none.", "caveats": ["By our own rule, a cell is partly crystallised if its cations' strongest Bragg peak is over half a perfect crystal's. Glassy ones have 0.15 to 0.4 of it, and some lie between.", "The hybrid's gaps of these glasses can miss those of real films by about 2 eV either way. Silica's is 9.9 eV against a measured 8.9 (Afanas'ev and Stesmans, 2000), and MgO's barriers on GaN are 2.3 eV for holes and 0.1 for electrons, against a measured 1.2 and 2.8 (Supardan and colleagues, 2019)."], "against_photoemission": "This very pair wasn't compared. In the check's HfO₂ on GaN, the barrier for holes is 0.31 eV above the median of 2 series of measurements (whose values span 1.3 eV). Nitrogen moves the valence edge, and this design may miss by another amount.", "quench_ps": 13.8, "partly_crystallised": false, "strongest_bragg_peak_of_the_cations": 0.199, "barriers_ev": {"electrons": 0.863, "holes": 0.089}, "r2scan_gap_at_one_k_point_ev": 1.917, "largest_force_left_ev_angstrom": 0.05, "structure_from_learned_potential": {"lattice_angstrom": [[9.567, 5.524, 0.0], [-9.567, 5.524, 0.0], [0.0, 0.0, 45.517]], "sites_fractional": [["Ga", 0.0012, 0.5013, 0.6167], ["Ga", 0.1707, 0.8354, 0.617], ["Ga", 0.0041, 0.0052, 0.6167], ["Ga", 0.1717, 0.3358, 0.6183], ["Ga", 0.3362, 0.6668, 0.6187], ["Ga", 0.3339, 0.1676, 0.6149], ["Ga", 0.5008, 0.5008, 0.6146], ["Ga", 0.6707, 0.8363, 0.615], ["Ga", 0.5022, 0.0008, 0.6163], ["Ga", 0.6678, 0.3361, 0.6124], ["Ga", 0.8379, 0.6692, 0.6114], ["Ga", 0.8337, 0.1679, 0.6175], ["N", 0.1703, 0.6687, 0.6034], ["N", 0.3349, 0.9997, 0.6024], ["N", 0.1681, 0.1698, 0.6016], ["N", 0.3346, 0.5019, 0.6022], ["N", 0.5013, 0.8334, 0.603], ["N", 0.4995, 0.3343, 0.6014], ["N", 0.6681, 0.6676, 0.601], ["N", 0.8372, 0.0044, 0.6018], ["N", 0.6685, 0.1669, 0.6017], ["N", 0.8364, 0.5006, 0.6005], ["N", 0.0071, 0.8399, 0.6023], ["N", 0.0025, 0.3342, 0.6042], ["Ga", 0.1677, 0.6671, 0.56], ["Ga", 0.3335, 0.9997, 0.5594], ["Ga", 0.1665, 0.1675, 0.5593], ["Ga", 0.3327, 0.5002, 0.5596], ["Ga", 0.4995, 0.8327, 0.5598], ["Ga", 0.4992, 0.3334, 0.5585], ["Ga", 0.6661, 0.6668, 0.5585], ["Ga", 0.8343, 0.0011, 0.5593], ["Ga", 0.6671, 0.1656, 0.559], ["Ga", 0.8344, 0.4997, 0.5581], ["Ga", 0.0025, 0.8358, 0.559], ["Ga", 0.0006, 0.3331, 0.5603], ["N", 0.0, 0.5, 0.5453], ["N", 0.1667, 0.8333, 0.5453], ["N", 0.0, 0.0, 0.5453], ["N", 0.1667, 0.3333, 0.5453], ["N", 0.3333, 0.6667, 0.5453], ["N", 0.3333, 0.1667, 0.5453], ["N", 0.5, 0.5, 0.5453], ["N", 0.6667, 0.8333, 0.5453], ["N", 0.5, 0.0, 0.5453], ["N", 0.6667, 0.3333, 0.5453], ["N", 0.8333, 0.6667, 0.5453], ["N", 0.8333, 0.1667, 0.5453], ["Ga", 0.0, 0.5, 0.5023], ["Ga", 0.1667, 0.8333, 0.5023], ["Ga", 0.0, 0.0, 0.5023], ["Ga", 0.1667, 0.3333, 0.5023], ["Ga", 0.3333, 0.6667, 0.5023], ["Ga", 0.3333, 0.1667, 0.5023], ["Ga", 0.5, 0.5, 0.5023], ["Ga", 0.6667, 0.8333, 0.5023], ["Ga", 0.5, 0.0, 0.5023], ["Ga", 0.6667, 0.3333, 0.5023], ["Ga", 0.8333, 0.6667, 0.5023], ["Ga", 0.8333, 0.1667, 0.5023], ["N", 0.1667, 0.6667, 0.4882], ["N", 0.3333, 1.0, 0.4882], ["N", 0.1667, 0.1667, 0.4882], ["N", 0.3333, 0.5, 0.4882], ["N", 0.5, 0.8333, 0.4882], ["N", 0.5, 0.3333, 0.4882], ["N", 0.6667, 0.6667, 0.4882], ["N", 0.8333, 1.0, 0.4882], ["N", 0.6667, 0.1667, 0.4882], ["N", 0.8333, 0.5, 0.4882], ["N", 0.0, 0.8333, 0.4882], ["N", 1.0, 0.3333, 0.4882], ["Ga", 0.1667, 0.6667, 0.4452], ["Ga", 0.3333, 1.0, 0.4452], ["Ga", 0.1667, 0.1667, 0.4452], ["Ga", 0.3333, 0.5, 0.4452], ["Ga", 0.5, 0.8333, 0.4452], ["Ga", 0.5, 0.3333, 0.4452], ["Ga", 0.6667, 0.6667, 0.4452], ["Ga", 0.8333, 1.0, 0.4452], ["Ga", 0.6667, 0.1667, 0.4452], ["Ga", 0.8333, 0.5, 0.4452], ["Ga", 0.0, 0.8333, 0.4452], ["Ga", 1.0, 0.3333, 0.4452], ["N", 0.0, 0.5, 0.4312], ["N", 0.1667, 0.8333, 0.4312], ["N", 0.0, 0.0, 0.4312], ["N", 0.1667, 0.3333, 0.4312], ["N", 0.3333, 0.6667, 0.4312], ["N", 0.3333, 0.1667, 0.4312], ["N", 0.5, 0.5, 0.4312], ["N", 0.6667, 0.8333, 0.4312], ["N", 0.5, 0.0, 0.4312], ["N", 0.6667, 0.3333, 0.4312], ["N", 0.8333, 0.6667, 0.4312], ["N", 0.8333, 0.1667, 0.4312], ["Ga", 0.0, 0.5, 0.3882], ["Ga", 0.1667, 0.8333, 0.3882], ["Ga", 0.0, 0.0, 0.3882], ["Ga", 0.1667, 0.3333, 0.3882], ["Ga", 0.3333, 0.6667, 0.3882], ["Ga", 0.3333, 0.1667, 0.3882], ["Ga", 0.5, 0.5, 0.3882], ["Ga", 0.6667, 0.8333, 0.3882], ["Ga", 0.5, 0.0, 0.3882], ["Ga", 0.6667, 0.3333, 0.3882], ["Ga", 0.8333, 0.6667, 0.3882], ["Ga", 0.8333, 0.1667, 0.3882], ["N", 0.1667, 0.6667, 0.3741], ["N", 0.3333, 1.0, 0.3741], ["N", 0.1667, 0.1667, 0.3741], ["N", 0.3333, 0.5, 0.3741], ["N", 0.5, 0.8333, 0.3741], ["N", 0.5, 0.3333, 0.3741], ["N", 0.6667, 0.6667, 0.3741], ["N", 0.8333, 1.0, 0.3741], ["N", 0.6667, 0.1667, 0.3741], ["N", 0.8333, 0.5, 0.3741], ["N", 0.0, 0.8333, 0.3741], ["N", 1.0, 0.3333, 0.3741], ["H", 0.3333, 1.0, 0.3517], ["H", 0.1667, 0.1667, 0.3517], ["H", 0.3333, 0.5, 0.3517], ["H", 0.5, 0.8333, 0.3517], ["H", 0.6667, 0.6667, 0.3517], ["H", 0.6667, 0.1667, 0.3517], ["H", 0.8333, 0.5, 0.3517], ["H", 0.0, 0.8333, 0.3517], ["H", 1.0, 0.3333, 0.3517], ["Ga", 0.9944, 0.4998, 0.9997], ["Ga", 0.1628, 0.8369, 0.0014], ["Ga", 0.9935, 0.0031, 0.0025], ["Ga", 0.1634, 0.3367, 0.0002], ["Ga", 0.3275, 0.6693, 0.9995], ["Ga", 0.3256, 0.1736, 0.0008], ["Ga", 0.4955, 0.5033, 0.9989], ["Ga", 0.6593, 0.8315, 0.0002], ["Ga", 0.4926, 0.0042, 0.9996], ["Ga", 0.6605, 0.3379, 0.0015], ["Ga", 0.8297, 0.6669, 0.9985], ["Ga", 0.8314, 0.1727, 0.0014], ["N", 0.1593, 0.6671, 0.014], ["N", 0.3282, 0.0059, 0.0145], ["N", 0.1595, 0.1686, 0.0151], ["N", 0.3321, 0.5055, 0.014], ["N", 0.4963, 0.8381, 0.0134], ["N", 0.4947, 0.3382, 0.0147], ["N", 0.6648, 0.6672, 0.0131], ["N", 0.8243, 0.0007, 0.0144], ["N", 0.6615, 0.1696, 0.0134], ["N", 0.8297, 0.5034, 0.0137], ["N", 0.9926, 0.8328, 0.0139], ["N", 0.9971, 0.337, 0.015], ["Ga", 0.1658, 0.6662, 0.0569], ["Ga", 0.333, 0.001, 0.0572], ["Ga", 0.1662, 0.1673, 0.0576], ["Ga", 0.3336, 0.5009, 0.0568], ["Ga", 0.4995, 0.8339, 0.0567], ["Ga", 0.4992, 0.3343, 0.0573], ["Ga", 0.6666, 0.6663, 0.0566], ["Ga", 0.8318, 0.9999, 0.0573], ["Ga", 0.6659, 0.1667, 0.0569], ["Ga", 0.8336, 0.501, 0.0569], ["Ga", 0.9987, 0.8325, 0.0571], ["Ga", 0.0002, 0.3341, 0.0574], ["N", 0.0, 0.5, 0.0711], ["N", 0.1667, 0.8333, 0.0711], ["N", 0.0, 0.0, 0.0711], ["N", 0.1667, 0.3333, 0.0711], ["N", 0.3333, 0.6667, 0.0711], ["N", 0.3333, 0.1667, 0.0711], ["N", 0.5, 0.5, 0.0711], ["N", 0.6667, 0.8333, 0.0711], ["N", 0.5, 0.0, 0.0711], ["N", 0.6667, 0.3333, 0.0711], ["N", 0.8333, 0.6667, 0.0711], ["N", 0.8333, 0.1667, 0.0711], ["Ga", 0.0, 0.5, 0.1141], ["Ga", 0.1667, 0.8333, 0.1141], ["Ga", 0.0, 0.0, 0.1141], ["Ga", 0.1667, 0.3333, 0.1141], ["Ga", 0.3333, 0.6667, 0.1141], ["Ga", 0.3333, 0.1667, 0.1141], ["Ga", 0.5, 0.5, 0.1141], ["Ga", 0.6667, 0.8333, 0.1141], ["Ga", 0.5, 0.0, 0.1141], ["Ga", 0.6667, 0.3333, 0.1141], ["Ga", 0.8333, 0.6667, 0.1141], ["Ga", 0.8333, 0.1667, 0.1141], ["N", 0.1667, 0.6667, 0.1282], ["N", 0.3333, 1.0, 0.1282], ["N", 0.1667, 0.1667, 0.1282], ["N", 0.3333, 0.5, 0.1282], ["N", 0.5, 0.8333, 0.1282], ["N", 0.5, 0.3333, 0.1282], ["N", 0.6667, 0.6667, 0.1282], ["N", 0.8333, 1.0, 0.1282], ["N", 0.6667, 0.1667, 0.1282], ["N", 0.8333, 0.5, 0.1282], ["N", 0.0, 0.8333, 0.1282], ["N", 1.0, 0.3333, 0.1282], ["Ga", 0.1667, 0.6667, 0.1712], ["Ga", 0.3333, 1.0, 0.1712], ["Ga", 0.1667, 0.1667, 0.1712], ["Ga", 0.3333, 0.5, 0.1712], ["Ga", 0.5, 0.8333, 0.1712], ["Ga", 0.5, 0.3333, 0.1712], ["Ga", 0.6667, 0.6667, 0.1712], ["Ga", 0.8333, 1.0, 0.1712], ["Ga", 0.6667, 0.1667, 0.1712], ["Ga", 0.8333, 0.5, 0.1712], ["Ga", 0.0, 0.8333, 0.1712], ["Ga", 1.0, 0.3333, 0.1712], ["N", 0.0, 0.5, 0.1852], ["N", 0.1667, 0.8333, 0.1852], ["N", 0.0, 0.0, 0.1852], ["N", 0.1667, 0.3333, 0.1852], ["N", 0.3333, 0.6667, 0.1852], ["N", 0.3333, 0.1667, 0.1852], ["N", 0.5, 0.5, 0.1852], ["N", 0.6667, 0.8333, 0.1852], ["N", 0.5, 0.0, 0.1852], ["N", 0.6667, 0.3333, 0.1852], ["N", 0.8333, 0.6667, 0.1852], ["N", 0.8333, 0.1667, 0.1852], ["Ga", 0.0, 0.5, 0.2282], ["Ga", 0.1667, 0.8333, 0.2282], ["Ga", 0.0, 0.0, 0.2282], ["Ga", 0.1667, 0.3333, 0.2282], ["Ga", 0.3333, 0.6667, 0.2282], ["Ga", 0.3333, 0.1667, 0.2282], ["Ga", 0.5, 0.5, 0.2282], ["Ga", 0.6667, 0.8333, 0.2282], ["Ga", 0.5, 0.0, 0.2282], ["Ga", 0.6667, 0.3333, 0.2282], ["Ga", 0.8333, 0.6667, 0.2282], ["Ga", 0.8333, 0.1667, 0.2282], ["N", 0.1667, 0.6667, 0.2423], ["N", 0.3333, 1.0, 0.2423], ["N", 0.1667, 0.1667, 0.2423], ["N", 0.3333, 0.5, 0.2423], ["N", 0.5, 0.8333, 0.2423], ["N", 0.5, 0.3333, 0.2423], ["N", 0.6667, 0.6667, 0.2423], ["N", 0.8333, 1.0, 0.2423], ["N", 0.6667, 0.1667, 0.2423], ["N", 0.8333, 0.5, 0.2423], ["N", 0.0, 0.8333, 0.2423], ["N", 1.0, 0.3333, 0.2423], ["H", 0.3333, 1.0, 0.2647], ["H", 0.1667, 0.1667, 0.2647], ["H", 0.3333, 0.5, 0.2647], ["H", 0.5, 0.8333, 0.2647], ["H", 0.6667, 0.6667, 0.2647], ["H", 0.6667, 0.1667, 0.2647], ["H", 0.8333, 0.5, 0.2647], ["H", 0.0, 0.8333, 0.2647], ["H", 1.0, 0.3333, 0.2647], ["O", 0.3355, 0.2185, 0.9609], ["Nb", 0.4855, 0.5731, 0.8103], ["Hf", 0.9891, 0.662, 0.6787], ["O", 0.2511, 0.1605, 0.8202], ["Hf", 0.3624, 0.5159, 0.6835], ["O", 0.0774, 0.9545, 0.8566], ["O", 0.2581, 0.8505, 0.855], ["O", 0.5578, 0.6442, 0.7089], ["O", 0.5222, 0.1262, 0.7033], ["O", 0.366, 0.7582, 0.901], ["N", 0.6415, 0.5426, 0.8269], ["O", 0.7865, 0.2235, 0.8674], ["O", 0.9763, 0.6988, 0.8153], ["O", 0.5548, 0.0185, 0.8496], ["N", 0.2095, 0.3369, 0.6594], ["Nb", 0.7989, 0.5534, 0.806], ["O", 0.8482, 0.6717, 0.6519], ["N", 0.8094, 0.6443, 0.7091], ["Hf", 0.8048, 0.4584, 0.9305], ["O", 0.8283, 0.4236, 0.8278], ["O", 0.2834, 0.5244, 0.7229], ["N", 0.8345, 0.8558, 0.9105], ["O", 0.8472, 0.8896, 0.7679], ["Hf", 0.0205, 0.343, 0.9345], ["Hf", 0.6877, 0.6651, 0.676], ["N", 0.4253, 0.0687, 0.756], ["N", 0.0103, 0.0326, 0.6592], ["Nb", 0.9305, 0.067, 0.7504], ["Hf", 0.6667, 0.673, 0.9286], ["Hf", 0.9579, 0.0206, 0.8763], ["O", 0.8163, 0.1412, 0.75], ["O", 0.1628, 0.575, 0.8513], ["Hf", 0.169, 0.7253, 0.8204], ["O", 0.0689, 0.4074, 0.7531], ["O", 0.3187, 0.8154, 0.722], ["Nb", 0.2128, 0.9473, 0.881], ["O", 0.6454, 0.351, 0.9608], ["Hf", 0.1798, 0.2917, 0.8196], ["O", 0.8313, 0.6598, 0.9536], ["Nb", 0.6822, 0.2129, 0.6779], ["O", 0.8502, 0.1786, 0.9605], ["Hf", 0.1754, 0.6093, 0.7396], ["O", 0.1589, 0.8522, 0.9609], ["O", 0.9685, 0.988, 0.962], ["O", 0.5186, 0.5153, 0.656], ["Hf", 0.5354, 0.4337, 0.8722], ["O", 0.9598, 0.4712, 0.959], ["Nb", 0.3889, 0.8901, 0.7694], ["O", 0.5014, 0.5275, 0.9573], ["Hf", 0.3423, 0.9451, 0.6878], ["O", 0.4944, 0.581, 0.9], ["O", 0.6597, 0.328, 0.6531], ["Hf", 0.3316, 0.6013, 0.8772], ["O", 0.647, 0.9851, 0.9116], ["O", 0.7488, 0.1385, 0.8074], ["O", 0.3426, 0.6499, 0.6588], ["O", 0.9374, 0.4347, 0.9032], ["Hf", 0.3167, 0.8386, 0.9349], ["O", 0.5501, 0.9023, 0.784], ["O", 0.3227, 0.7042, 0.9608], ["O", 0.1693, 0.8232, 0.6606], ["Nb", 0.8381, 0.0013, 0.6766], ["Hf", 0.9133, 0.2952, 0.7834], ["O", 0.5745, 0.6733, 0.7764], ["Hf", 0.3294, 0.402, 0.9318], ["O", 0.3715, 0.4424, 0.8486], ["O", 0.5471, 0.2574, 0.802], ["O", 0.0624, 0.1595, 0.7178], ["O", 0.5983, 0.3878, 0.7319], ["Hf", 0.4709, 0.1941, 0.937], ["N", 0.0514, 0.193, 0.7798], ["Nb", 0.1881, 0.1757, 0.679], ["O", 0.014, 0.6025, 0.7193], ["Hf", 0.0122, 0.8705, 0.9351], ["O", 0.1221, 0.0321, 0.9089], ["N", 0.4042, 0.0374, 0.903], ["N", 0.7084, 0.8425, 0.656], ["O", 0.3129, 0.1458, 0.655], ["Nb", 0.6026, 0.0956, 0.8906], ["Hf", 0.6416, 0.933, 0.8249], ["O", 0.3296, 0.3251, 0.7094], ["O", 0.8422, 0.4321, 0.7712], ["O", 0.7036, 0.5313, 0.9032], ["Hf", 0.8095, 0.0031, 0.9378], ["O", 0.0295, 0.3605, 0.8199], ["Hf", 0.6651, 0.2328, 0.8325], ["O", 0.8, 0.9103, 0.7142], ["O", 0.2507, 0.0456, 0.7054], ["O", 0.6665, 0.82, 0.9587], ["N", 0.189, 0.4333, 0.9014], ["O", 0.4994, 0.0111, 0.6568], ["Nb", 0.79, 0.4861, 0.7329], ["O", 0.5552, 0.2709, 0.8627], ["O", 0.4834, 0.7193, 0.8343], ["O", 0.7728, 0.6077, 0.7665], ["Hf", 0.4162, 0.206, 0.7279], ["O", 0.1253, 0.7971, 0.908], ["N", 0.229, 0.693, 0.7792], ["Nb", 0.362, 0.1251, 0.7935], ["O", 0.9415, 0.1572, 0.909], ["O", 0.7926, 0.3465, 0.7066], ["Hf", 0.7113, 0.7271, 0.7432], ["O", 0.6657, 0.256, 0.9153], ["O", 0.8, 0.9491, 0.8471], ["Hf", 0.2182, 0.3417, 0.7495], ["O", 0.0639, 0.219, 0.8581], ["N", 0.321, 0.4431, 0.7894], ["O", 0.9878, 0.5163, 0.6565], ["N", 0.1713, 0.3529, 0.9598], ["O", 0.4168, 0.3082, 0.9072], ["N", 0.3078, 0.9345, 0.8034], ["Hf", 0.0049, 0.3681, 0.8663], ["O", 0.2999, 0.2121, 0.7617], ["O", 0.4619, 0.0191, 0.9591], ["N", 0.8025, 0.1482, 0.6608]]}, "structure_after_r2scan": {"lattice_angstrom": [[9.567, 5.524, 0.0], [-9.567, 5.524, 0.0], [0.0, 0.0, 45.517]], "sites_fractional": [["Ga", 0.0017, 0.4977, 0.617], ["Ga", 0.1713, 0.8316, 0.6176], ["Ga", 0.0056, 0.0024, 0.6169], ["Ga", 0.1733, 0.3325, 0.619], ["Ga", 0.3372, 0.663, 0.6191], ["Ga", 0.335, 0.1641, 0.6148], ["Ga", 0.5022, 0.4976, 0.6148], ["Ga", 0.6714, 0.8323, 0.6157], ["Ga", 0.5026, 0.9974, 0.6163], ["Ga", 0.6686, 0.3324, 0.6132], ["Ga", 0.8394, 0.6663, 0.6119], ["Ga", 0.8339, 0.1637, 0.6181], ["N", 0.1711, 0.6653, 0.6036], ["N", 0.3351, 0.9958, 0.6023], ["N", 0.1695, 0.1672, 0.6017], ["N", 0.336, 0.4988, 0.6024], ["N", 0.5023, 0.83, 0.6032], ["N", 0.501, 0.3314, 0.6015], ["N", 0.6696, 0.6646, 0.6012], ["N", 0.8379, 0.001, 0.6021], ["N", 0.6692, 0.1641, 0.6019], ["N", 0.8367, 0.4973, 0.6007], ["N", 0.0083, 0.8369, 0.6024], ["N", 0.0034, 0.3306, 0.6044], ["Ga", 0.1678, 0.6668, 0.5602], ["Ga", 0.3333, 0.999, 0.5595], ["Ga", 0.1665, 0.1673, 0.5595], ["Ga", 0.3327, 0.4998, 0.5598], ["Ga", 0.4997, 0.8323, 0.56], ["Ga", 0.4996, 0.3331, 0.5588], ["Ga", 0.6664, 0.6666, 0.5587], ["Ga", 0.8343, 0.0008, 0.5596], ["Ga", 0.6672, 0.1655, 0.5592], ["Ga", 0.8343, 0.4993, 0.5584], ["Ga", 0.0027, 0.8356, 0.5593], ["Ga", 0.0007, 0.3325, 0.5605], ["N", 0.0, 0.5, 0.5453], ["N", 0.1667, 0.8333, 0.5453], ["N", 0.0, 0.0, 0.5453], ["N", 0.1667, 0.3333, 0.5453], ["N", 0.3333, 0.6667, 0.5453], ["N", 0.3333, 0.1667, 0.5453], ["N", 0.5, 0.5, 0.5453], ["N", 0.6667, 0.8333, 0.5453], ["N", 0.5, 0.0, 0.5453], ["N", 0.6667, 0.3333, 0.5453], ["N", 0.8333, 0.6667, 0.5453], ["N", 0.8333, 0.1667, 0.5453], ["Ga", 0.0, 0.5, 0.5023], ["Ga", 0.1667, 0.8333, 0.5023], ["Ga", 0.0, 0.0, 0.5023], ["Ga", 0.1667, 0.3333, 0.5023], ["Ga", 0.3333, 0.6667, 0.5023], ["Ga", 0.3333, 0.1667, 0.5023], ["Ga", 0.5, 0.5, 0.5023], ["Ga", 0.6667, 0.8333, 0.5023], ["Ga", 0.5, 0.0, 0.5023], ["Ga", 0.6667, 0.3333, 0.5023], ["Ga", 0.8333, 0.6667, 0.5023], ["Ga", 0.8333, 0.1667, 0.5023], ["N", 0.1667, 0.6667, 0.4882], ["N", 0.3333, 1.0, 0.4882], ["N", 0.1667, 0.1667, 0.4882], ["N", 0.3333, 0.5, 0.4882], ["N", 0.5, 0.8333, 0.4882], ["N", 0.5, 0.3333, 0.4882], ["N", 0.6667, 0.6667, 0.4882], ["N", 0.8333, 1.0, 0.4882], ["N", 0.6667, 0.1667, 0.4882], ["N", 0.8333, 0.5, 0.4882], ["N", 0.0, 0.8333, 0.4882], ["N", 1.0, 0.3333, 0.4882], ["Ga", 0.1667, 0.6667, 0.4452], ["Ga", 0.3333, 1.0, 0.4452], ["Ga", 0.1667, 0.1667, 0.4452], ["Ga", 0.3333, 0.5, 0.4452], ["Ga", 0.5, 0.8333, 0.4452], ["Ga", 0.5, 0.3333, 0.4452], ["Ga", 0.6667, 0.6667, 0.4452], ["Ga", 0.8333, 1.0, 0.4452], ["Ga", 0.6667, 0.1667, 0.4452], ["Ga", 0.8333, 0.5, 0.4452], ["Ga", 0.0, 0.8333, 0.4452], ["Ga", 1.0, 0.3333, 0.4452], ["N", 0.0, 0.5, 0.4312], ["N", 0.1667, 0.8333, 0.4312], ["N", 0.0, 0.0, 0.4312], ["N", 0.1667, 0.3333, 0.4312], ["N", 0.3333, 0.6667, 0.4312], ["N", 0.3333, 0.1667, 0.4312], ["N", 0.5, 0.5, 0.4312], ["N", 0.6667, 0.8333, 0.4312], ["N", 0.5, 0.0, 0.4312], ["N", 0.6667, 0.3333, 0.4312], ["N", 0.8333, 0.6667, 0.4312], ["N", 0.8333, 0.1667, 0.4312], ["Ga", 0.0, 0.5, 0.3882], ["Ga", 0.1667, 0.8333, 0.3882], ["Ga", 0.0, 0.0, 0.3882], ["Ga", 0.1667, 0.3333, 0.3882], ["Ga", 0.3333, 0.6667, 0.3882], ["Ga", 0.3333, 0.1667, 0.3882], ["Ga", 0.5, 0.5, 0.3882], ["Ga", 0.6667, 0.8333, 0.3882], ["Ga", 0.5, 0.0, 0.3882], ["Ga", 0.6667, 0.3333, 0.3882], ["Ga", 0.8333, 0.6667, 0.3882], ["Ga", 0.8333, 0.1667, 0.3882], ["N", 0.1667, 0.6667, 0.3741], ["N", 0.3333, 1.0, 0.3741], ["N", 0.1667, 0.1667, 0.3741], ["N", 0.3333, 0.5, 0.3741], ["N", 0.5, 0.8333, 0.3741], ["N", 0.5, 0.3333, 0.3741], ["N", 0.6667, 0.6667, 0.3741], ["N", 0.8333, 1.0, 0.3741], ["N", 0.6667, 0.1667, 0.3741], ["N", 0.8333, 0.5, 0.3741], ["N", 0.0, 0.8333, 0.3741], ["N", 1.0, 0.3333, 0.3741], ["H", 0.3333, 1.0, 0.3517], ["H", 0.1667, 0.1667, 0.3517], ["H", 0.3333, 0.5, 0.3517], ["H", 0.5, 0.8333, 0.3517], ["H", 0.6667, 0.6667, 0.3517], ["H", 0.6667, 0.1667, 0.3517], ["H", 0.8333, 0.5, 0.3517], ["H", 0.0, 0.8333, 0.3517], ["H", 1.0, 0.3333, 0.3517], ["Ga", 0.9958, 0.4979, 0.9995], ["Ga", 0.1646, 0.8353, 0.0015], ["Ga", 0.9956, 0.0017, 0.0021], ["Ga", 0.1659, 0.3353, 0.0001], ["Ga", 0.329, 0.6679, 0.9998], ["Ga", 0.3278, 0.1716, 0.0007], ["Ga", 0.4972, 0.5023, 0.9989], ["Ga", 0.6617, 0.8302, 1.0], ["Ga", 0.494, 0.0019, 0.9996], ["Ga", 0.6622, 0.3366, 0.0011], ["Ga", 0.8318, 0.6657, 0.9981], ["Ga", 0.8336, 0.1707, 0.0012], ["N", 0.1605, 0.6655, 0.0142], ["N", 0.3302, 0.0045, 0.0146], ["N", 0.1617, 0.167, 0.0151], ["N", 0.3342, 0.5046, 0.0142], ["N", 0.4985, 0.8368, 0.0135], ["N", 0.4966, 0.3372, 0.0146], ["N", 0.6666, 0.666, 0.0132], ["N", 0.8266, 0.9993, 0.0145], ["N", 0.6635, 0.1684, 0.0133], ["N", 0.8312, 0.5019, 0.0137], ["N", 0.9945, 0.8318, 0.014], ["N", 0.9991, 0.3356, 0.015], ["Ga", 0.1657, 0.6659, 0.0569], ["Ga", 0.3332, 0.001, 0.0571], ["Ga", 0.1664, 0.1671, 0.0574], ["Ga", 0.3339, 0.5008, 0.0567], ["Ga", 0.4999, 0.834, 0.0566], ["Ga", 0.4994, 0.3343, 0.0571], ["Ga", 0.6669, 0.6661, 0.0565], ["Ga", 0.832, 0.9998, 0.0572], ["Ga", 0.666, 0.1666, 0.0567], ["Ga", 0.8337, 0.5009, 0.0567], ["Ga", 0.9988, 0.8324, 0.0569], ["Ga", 0.0005, 0.3341, 0.0572], ["N", 0.0, 0.5, 0.0711], ["N", 0.1667, 0.8333, 0.0711], ["N", 0.0, 0.0, 0.0711], ["N", 0.1667, 0.3333, 0.0711], ["N", 0.3333, 0.6667, 0.0711], ["N", 0.3333, 0.1667, 0.0711], ["N", 0.5, 0.5, 0.0711], ["N", 0.6667, 0.8333, 0.0711], ["N", 0.5, 0.0, 0.0711], ["N", 0.6667, 0.3333, 0.0711], ["N", 0.8333, 0.6667, 0.0711], ["N", 0.8333, 0.1667, 0.0711], ["Ga", 0.0, 0.5, 0.1141], ["Ga", 0.1667, 0.8333, 0.1141], ["Ga", 0.0, 0.0, 0.1141], ["Ga", 0.1667, 0.3333, 0.1141], ["Ga", 0.3333, 0.6667, 0.1141], ["Ga", 0.3333, 0.1667, 0.1141], ["Ga", 0.5, 0.5, 0.1141], ["Ga", 0.6667, 0.8333, 0.1141], ["Ga", 0.5, 0.0, 0.1141], ["Ga", 0.6667, 0.3333, 0.1141], ["Ga", 0.8333, 0.6667, 0.1141], ["Ga", 0.8333, 0.1667, 0.1141], ["N", 0.1667, 0.6667, 0.1282], ["N", 0.3333, 1.0, 0.1282], ["N", 0.1667, 0.1667, 0.1282], ["N", 0.3333, 0.5, 0.1282], ["N", 0.5, 0.8333, 0.1282], ["N", 0.5, 0.3333, 0.1282], ["N", 0.6667, 0.6667, 0.1282], ["N", 0.8333, 1.0, 0.1282], ["N", 0.6667, 0.1667, 0.1282], ["N", 0.8333, 0.5, 0.1282], ["N", 0.0, 0.8333, 0.1282], ["N", 1.0, 0.3333, 0.1282], ["Ga", 0.1667, 0.6667, 0.1712], ["Ga", 0.3333, 1.0, 0.1712], ["Ga", 0.1667, 0.1667, 0.1712], ["Ga", 0.3333, 0.5, 0.1712], ["Ga", 0.5, 0.8333, 0.1712], ["Ga", 0.5, 0.3333, 0.1712], ["Ga", 0.6667, 0.6667, 0.1712], ["Ga", 0.8333, 1.0, 0.1712], ["Ga", 0.6667, 0.1667, 0.1712], ["Ga", 0.8333, 0.5, 0.1712], ["Ga", 0.0, 0.8333, 0.1712], ["Ga", 1.0, 0.3333, 0.1712], ["N", 0.0, 0.5, 0.1852], ["N", 0.1667, 0.8333, 0.1852], ["N", 0.0, 0.0, 0.1852], ["N", 0.1667, 0.3333, 0.1852], ["N", 0.3333, 0.6667, 0.1852], ["N", 0.3333, 0.1667, 0.1852], ["N", 0.5, 0.5, 0.1852], ["N", 0.6667, 0.8333, 0.1852], ["N", 0.5, 0.0, 0.1852], ["N", 0.6667, 0.3333, 0.1852], ["N", 0.8333, 0.6667, 0.1852], ["N", 0.8333, 0.1667, 0.1852], ["Ga", 0.0, 0.5, 0.2282], ["Ga", 0.1667, 0.8333, 0.2282], ["Ga", 0.0, 0.0, 0.2282], ["Ga", 0.1667, 0.3333, 0.2282], ["Ga", 0.3333, 0.6667, 0.2282], ["Ga", 0.3333, 0.1667, 0.2282], ["Ga", 0.5, 0.5, 0.2282], ["Ga", 0.6667, 0.8333, 0.2282], ["Ga", 0.5, 0.0, 0.2282], ["Ga", 0.6667, 0.3333, 0.2282], ["Ga", 0.8333, 0.6667, 0.2282], ["Ga", 0.8333, 0.1667, 0.2282], ["N", 0.1667, 0.6667, 0.2423], ["N", 0.3333, 1.0, 0.2423], ["N", 0.1667, 0.1667, 0.2423], ["N", 0.3333, 0.5, 0.2423], ["N", 0.5, 0.8333, 0.2423], ["N", 0.5, 0.3333, 0.2423], ["N", 0.6667, 0.6667, 0.2423], ["N", 0.8333, 1.0, 0.2423], ["N", 0.6667, 0.1667, 0.2423], ["N", 0.8333, 0.5, 0.2423], ["N", 0.0, 0.8333, 0.2423], ["N", 1.0, 0.3333, 0.2423], ["H", 0.3333, 1.0, 0.2647], ["H", 0.1667, 0.1667, 0.2647], ["H", 0.3333, 0.5, 0.2647], ["H", 0.5, 0.8333, 0.2647], ["H", 0.6667, 0.6667, 0.2647], ["H", 0.6667, 0.1667, 0.2647], ["H", 0.8333, 0.5, 0.2647], ["H", 0.0, 0.8333, 0.2647], ["H", 1.0, 0.3333, 0.2647], ["O", 0.3391, 0.2103, 0.9607], ["Nb", 0.49, 0.5596, 0.8109], ["Hf", 0.9913, 0.654, 0.6792], ["O", 0.2559, 0.1406, 0.8208], ["Hf", 0.3668, 0.5088, 0.6836], ["O", 0.0703, 0.934, 0.8566], ["O", 0.2559, 0.8356, 0.8559], ["O", 0.5632, 0.6353, 0.7094], ["O", 0.5258, 0.1118, 0.7044], ["O", 0.3657, 0.745, 0.9014], ["N", 0.6524, 0.5323, 0.8276], ["O", 0.7938, 0.2129, 0.8672], ["O", 0.9892, 0.6894, 0.8162], ["O", 0.5611, 0.0092, 0.8494], ["N", 0.2107, 0.331, 0.66], ["Nb", 0.8107, 0.5459, 0.8064], ["O", 0.854, 0.6683, 0.6522], ["N", 0.8113, 0.6303, 0.7094], ["Hf", 0.8093, 0.4483, 0.9296], ["O", 0.839, 0.4143, 0.8279], ["O", 0.2918, 0.5153, 0.7233], ["N", 0.8375, 0.8499, 0.9108], ["O", 0.8592, 0.8763, 0.7675], ["Hf", 0.026, 0.3367, 0.9345], ["Hf", 0.6911, 0.6555, 0.6765], ["N", 0.4113, 0.0447, 0.7557], ["N", 0.0126, 0.0248, 0.6593], ["Nb", 0.9416, 0.0548, 0.7505], ["Hf", 0.6706, 0.666, 0.9289], ["Hf", 0.9574, 0.007, 0.8757], ["O", 0.8264, 0.1283, 0.7502], ["O", 0.1693, 0.5602, 0.8512], ["Hf", 0.178, 0.7098, 0.821], ["O", 0.0775, 0.3961, 0.7534], ["O", 0.3194, 0.7986, 0.721], ["Nb", 0.2115, 0.9365, 0.8805], ["O", 0.6489, 0.3459, 0.9606], ["Hf", 0.1869, 0.2749, 0.8198], ["O", 0.8345, 0.6567, 0.9545], ["Nb", 0.6826, 0.2027, 0.6781], ["O", 0.8547, 0.1721, 0.9607], ["Hf", 0.1784, 0.5963, 0.7389], ["O", 0.1611, 0.8475, 0.9612], ["O", 0.973, 0.9846, 0.9619], ["O", 0.5225, 0.5083, 0.656], ["Hf", 0.546, 0.4258, 0.8721], ["O", 0.9615, 0.4637, 0.9592], ["Nb", 0.3929, 0.8733, 0.7699], ["O", 0.5049, 0.5219, 0.9576], ["Hf", 0.3462, 0.9334, 0.6882], ["O", 0.5002, 0.5728, 0.8999], ["O", 0.6615, 0.3213, 0.6538], ["Hf", 0.338, 0.5915, 0.8772], ["O", 0.6469, 0.9773, 0.912], ["O", 0.7533, 0.1267, 0.8072], ["O", 0.3465, 0.6439, 0.6591], ["O", 0.9441, 0.4259, 0.903], ["Hf", 0.3174, 0.8308, 0.9346], ["O", 0.5587, 0.8847, 0.7822], ["O", 0.3222, 0.6984, 0.9611], ["O", 0.1713, 0.8156, 0.6607], ["Nb", 0.8392, 0.9907, 0.6767], ["Hf", 0.9212, 0.2806, 0.7833], ["O", 0.5853, 0.655, 0.7772], ["Hf", 0.334, 0.3929, 0.9315], ["O", 0.3808, 0.4295, 0.8488], ["O", 0.5504, 0.2404, 0.8021], ["O", 0.073, 0.1485, 0.7181], ["O", 0.6044, 0.3717, 0.7338], ["Hf", 0.4761, 0.1881, 0.9368], ["N", 0.0616, 0.1787, 0.7801], ["Nb", 0.1921, 0.1686, 0.679], ["O", 0.0137, 0.5865, 0.7193], ["Hf", 0.0156, 0.8661, 0.9351], ["O", 0.1253, 0.0256, 0.9084], ["N", 0.4059, 0.0291, 0.9027], ["N", 0.7082, 0.8332, 0.6564], ["O", 0.317, 0.1425, 0.6546], ["Nb", 0.6017, 0.0856, 0.89], ["Hf", 0.6434, 0.9217, 0.824], ["O", 0.3372, 0.3162, 0.7089], ["O", 0.8496, 0.4188, 0.7717], ["O", 0.7115, 0.5265, 0.9035], ["Hf", 0.8122, 0.998, 0.9371], ["O", 0.0357, 0.3429, 0.8201], ["Hf", 0.6751, 0.2253, 0.8324], ["O", 0.8056, 0.8996, 0.7139], ["O", 0.2555, 0.0363, 0.7045], ["O", 0.6707, 0.8164, 0.959], ["N", 0.1951, 0.422, 0.9016], ["O", 0.5003, 0.0034, 0.6566], ["Nb", 0.7969, 0.4721, 0.7337], ["O", 0.5678, 0.2627, 0.8636], ["O", 0.4849, 0.707, 0.8341], ["O", 0.7861, 0.5983, 0.7666], ["Hf", 0.4193, 0.195, 0.7281], ["O", 0.1273, 0.7895, 0.9085], ["N", 0.2301, 0.6808, 0.7787], ["Nb", 0.3673, 0.1069, 0.7937], ["O", 0.9446, 0.1514, 0.9085], ["O", 0.7948, 0.3303, 0.7071], ["Hf", 0.7199, 0.7149, 0.7435], ["O", 0.6718, 0.2459, 0.9157], ["O", 0.7988, 0.9352, 0.8467], ["Hf", 0.2282, 0.3333, 0.7497], ["O", 0.0726, 0.2045, 0.8584], ["N", 0.325, 0.4313, 0.7903], ["O", 0.9882, 0.5087, 0.6567], ["N", 0.1777, 0.3484, 0.9599], ["O", 0.4266, 0.3022, 0.9073], ["N", 0.3307, 0.9224, 0.8056], ["Hf", 0.0095, 0.351, 0.8664], ["O", 0.312, 0.2079, 0.7623], ["O", 0.4627, 0.0125, 0.9592], ["N", 0.8028, 0.1378, 0.6609]]}, "definitions": "The barrier for holes is the channel's valence edge less the insulator's, and that for electrons is the insulator's conduction edge less the channel's. By our own rule, the glass's valence edge passes over one filled level for every 20 anions, which in oxides usually puts it 0.2 to 0.7 eV under the highest, and with nitrogen can put it further. Its conduction edge passes over up to as many empty levels that are spread over fewer than ten atoms.", "run_times": ["r²SCAN and HSE06 on the channel's crystal (4 atoms): 11 s on 16 vCPUs (Intel Xeon).", "melt, quench and vibrations of the glass with PET-MAD, 6 runs (100 atoms): 852 to 2,712 s each on 4 vCPUs (AMD EPYC, Intel Xeon).", "r²SCAN relaxation of the glass in the DFT code, 6 runs (100 atoms): 165 to 1,984 s each on 16 vCPUs (AMD EPYC, Intel Xeon).", "levels of the glass in the DFT code, once with HSE06 and twice with dielectric-dependent PBE0, 6 runs (100 atoms): 348 to 822 s each on 16 vCPUs (AMD EPYC, Intel Xeon).", "melt and quench of the insulator on the channel with PET-MAD, 10 runs (283 atoms): 808 to 1,957 s each on 16 vCPUs (AMD EPYC, Intel Xeon).", "r²SCAN relaxation of the stack in the DFT code, 10 runs (373 atoms): 467 to 1,221 s each on 16 vCPUs (Intel Xeon)."]}